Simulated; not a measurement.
{"subject": "A step of wet etching: the Si–O bond of Si(OSiH₃)(OH)F–OSiH₃, attacked in water by water, helped by NH₃, with 3 further water molecules", "context": "The cluster is a free molecule that stands for one site of SiO₂, with no lattice to hold it. The etchant is met in ammonia and the SC-1 clean. Clusters and etchants are crossed systematically, so this needn't be a workable etch, and one step's rate isn't a film's etch rate.", "cluster_smiles": "O[Si:1](F)(O[SiH3])[O:2][SiH3]", "etchant_smiles": "[OH2:3].N", "numbered_atoms": "1 is the centre, 2 leaves it, and 3 or an atom like it attacks. Protons on N, O, S and halogens are free to move, so the names are of the starting forms.", "total_charge": 0, "method": {"search": "A learned potential (OrbMol-v2), with a correction for the solvent that we fitted to DFT, searched at random for the complexes, intermediates and saddles, with protons passing directly or by way of the other molecules. It kept only paths on which the named etchant breaks the named bond, though a water may bind the centre too, and which leave the cluster's other bonds whole. So an attack by another of the molecules, on another bond or on a capping group may be faster. Most of that search ran on a quicker network that we taught to copy the potential, which then refined the lowest. All structures are closed shells, so no path by way of radicals, or of the solid's own electrons and holes, was searched.", "structures_and_vibrations": "B3LYP-D4 in PySCF, in a C-PCM continuum of water with SMD's radii (but at least 2 Å for metals), then converged the lowest candidates, followed each saddle downhill to both its ends by relaxations in short steps, and gave the vibrations, by differences of its forces. Its basis is def2-SVP on H to F, and def2-TZVP on heavier atoms without the main groups' f functions, with diffuse functions on N, chalcogens and halogens. Every structure, vibration and energy here is from DFT or beyond. ", "energies": "Final energies are single points by PySCF, in the def2-TZVPD basis with density fitting, in SMD's continuum of water at 25 °C, with SMD18's radii for Br and I and at least 2 Å for each metal. Elements past Kr have def2's scalar-relativistic core potentials, and there is no other relativity, no spin–orbit coupling and no counterpoise correction. The second continuum is C-PCM, with 1.2 times the van der Waals radii (1.32 Å for H, and at least 2.4 Å for metals) and no surface tensions. The values in a vacuum are on the same structures. There most ions with two or more negative charges don't bind their last electrons, which only the basis holds in. CCSD(T) is a composite estimate of its basis limit in a vacuum, with ωB97M-V's solvation energy added: Hartree–Fock in quadruple zeta, MP2's correlation extrapolated from triple and quadruple zeta (both by PySCF), and Psi4's DLPNO-CCSD(T) less its local MP2 in triple zeta, with its normal cut-offs, but for a tight one on pairs and looser ones on triples. The bases are jun-cc-pV(n+d)Z for H, B to F and Al to Cl, cc-pwCVnZ for the d block, and aug-cc-pwCVnZ less its highest diffuse shell for the heavier p block, with core potentials from Cu on. The d block's outer cores and the heavier p block's d shells are correlated, and other cores are frozen. On 14 small reactions of ours, the local approximation was 0.014 eV (0.6% of their mean size) from canonical CCSD(T) on average, and at most 0.04 eV (3%), and bound every complex a little too weakly.", "charges_and_bond_orders": "Charges, Wiberg's bond orders (both in intrinsic atomic orbitals) and frontier levels are ωB97M-V's in SMD. Atoms are numbered by their lines in that point's own structure, and angles are in degrees.", "free_energies": "A free energy adds to each method's energy the zero-point and thermal terms of a rigid rotor and harmonic oscillator, with Grimme's free-rotor entropy for soft modes, at 1 mol/L. Each state is the lowest arrangement that was found for it, with no symmetry number or entropy of conformers, so values are for one bond. Changes of conformer and of hydrogen bonds, the moves of protons away from an intermediate's centre or within the reactants' and products' complexes, and a metal's uptake of water are all taken to be fast.", "barriers_and_rates": "The barrier is the largest rise in free energy along the path, from the separate reactants, their complex, or any intermediate that is reached before that rise's top. B3LYP-D4, with estimated thermal terms, judges which minima off the path are so reached. But where such a minimum seemed deep enough to raise the barrier, and its way in lay within about 30 kJ/mol of that top, ωB97M-V at 25 °C settles it for all methods. Every method's barrier is along the path that is lowest by ωB97M-V, which needn't be its own lowest. Rates are Eyring's, with no tunnelling or recrossing. The continuum is that of pure water at 25 °C at every temperature, which is a rough stand-in for a hot or concentrated bath, and its own entropy is counted in the energy. Bringing molecules together costs a gas's entropy here, so a barrier from the separate reactants probably grows too fast with temperature, by roughly 15 kJ/mol in 100 K, and these rates give no reliable activation energy."}, "known_errors": "These calculations missed their check against measurements, in every method. On 31 measured rates of molecules in water, ωB97M-V's barriers are 13 kJ/mol (17%) off on average, which is over a hundredfold in rate. It orders 49 of 53 clearly different pairs of molecules' rates rightly, but its differences are about as far off as the measured ones are large. Against 19 etch rates of Si, Ge and their compounds, each taken as one site's barrier, it's 27 kJ/mol (30%) off, and orders only 16 of 21 clear pairs rightly, so it doesn't predict selectivities. Its 22 activation energies are 30 kJ/mol (51%) too low on average. No molecule tested an oxidation, fluoride's attack on Si, or any bond of Si or Ge but Si–O, and nothing tested HfO₂, ZrO₂, a low-k film or any III–V compound but AlN. For Si–O bonds, ωB97M-V's barriers are 13 kJ/mol (19%) too high on average for four methylsiloxanes with H₃O⁺ and OH⁻, but 30 (30%) too low against six etch rates of silica. Water's own path also runs in such a bath, so a barrier above water's doesn't mean that this etchant slows the step. In our own tests, three new searches in place of the one, with an earlier and less thorough way of following them up, moved 102 barriers by 4 kJ/mol (6%) on average, 13 of them by over 10, and by at most 26. Converging and vibrating the structures again in a triple-zeta basis on every atom moved 21 smaller cases' barriers by 1.2 kJ/mol (1.4%) on average, and by at most 4. The forces leave out the grid's response. Adding it, on a finer grid, moved 34 structures' free energies by 0.3 kJ/mol on average (0.4% of a typical barrier), and by at most 3.", "separate_reactants": {"about": "The zero of every level is the cluster alone at 1 mol/L, and the etchant together with its waters at 1 mol/L, each in the continuum.", "cluster": {"centre": "Si2", "centre's_charge": 2.02, "centre's_neighbours": [{"atoms": "Si2–O6", "group": "O(Si), which leaves", "length_ang": 1.603, "bond_order": 0.75, "charge": -1.02, "hydrogen_bonds_accepted": 0}, {"atoms": "Si2–O1", "group": "OH", "length_ang": 1.622, "bond_order": 0.77, "charge": -0.91, "hydrogen_bonds_accepted": 0, "angle_from_the_leaving_atom": 109}, {"atoms": "Si2–F3", "group": "F", "length_ang": 1.608, "bond_order": 0.62, "charge": -0.58, "hydrogen_bonds_accepted": 0, "angle_from_the_leaving_atom": 107}, {"atoms": "Si2–O4", "group": "O(Si)", "length_ang": 1.606, "bond_order": 0.75, "charge": -1.02, "hydrogen_bonds_accepted": 0, "angle_from_the_leaving_atom": 113}], "highest_filled_eV": -11.228, "lowest_empty_eV": 0.647}, "etchant_with_its_waters": {"molecules": "NH₃ + 4 H₂O", "highest_filled_eV": -10.638, "imaginary_modes_counted_as_real_per_cm": ["34i"]}}, "mechanism": "associative: the centre takes a new group, and the bond breaks afterwards", "lowest_path_found": [{"point": "the reactants' complex", "molecules": "Si₃H₆O₃F⁻ + NH₄⁺ + 4 H₂O", "free_energy_at_25_C_kJ_per_mol": {"ωB97M-V": 5.2, "PBE0-D3(BJ)": -3.4, "r²SCAN-D4": -6.0, "LC-ωPBE-D3(BJ)": 2.4, "ωB97M-V in C-PCM": 9.5}, "energy_without_thermal_terms_by_ωB97M-V_kJ_per_mol": -65.2, "centre": "Si2", "centre's_charge": 1.94, "centre's_neighbours": [{"atoms": "Si2–O6", "group": "O(Si), which leaves", "length_ang": 1.632, "bond_order": 0.71, "charge": -1.02, "hydrogen_bonds_accepted": 0}, {"atoms": "Si2–O1", "group": "O", "length_ang": 1.578, "bond_order": 0.94, "charge": -1.04, "hydrogen_bonds_accepted": 3, "angle_from_the_leaving_atom": 114}, {"atoms": "Si2–F3", "group": "F", "length_ang": 1.623, "bond_order": 0.6, "charge": -0.59, "hydrogen_bonds_accepted": 0, "angle_from_the_leaving_atom": 104}, {"atoms": "Si2–O4", "group": "O(Si)", "length_ang": 1.633, "bond_order": 0.71, "charge": -1.02, "hydrogen_bonds_accepted": 0, "angle_from_the_leaving_atom": 108}]}, {"point": "saddle 1", "what": "Between the two ends of its descents, Si2–O11 forms and H27 moves from O11 to N9.", "unstable_mode_per_cm": "147i", "that_mode_mostly_changes": ["Si2–O11"], "free_energy_at_25_C_kJ_per_mol": {"ωB97M-V": 42.9, "PBE0-D3(BJ)": 46.3, "r²SCAN-D4": 39.0, "LC-ωPBE-D3(BJ)": 46.8, "ωB97M-V in C-PCM": 44.4}, "energy_without_thermal_terms_by_ωB97M-V_kJ_per_mol": -23.7, "centre": "Si2", "centre's_charge": 1.94, "centre's_neighbours": [{"atoms": "Si2–O6", "group": "O(Si), which leaves", "length_ang": 1.628, "bond_order": 0.71, "charge": -1.02, "hydrogen_bonds_accepted": 0}, {"atoms": "Si2–O1", "group": "OH", "length_ang": 1.621, "bond_order": 0.8, "charge": -0.91, "hydrogen_bonds_accepted": 0, "angle_from_the_leaving_atom": 119}, {"atoms": "Si2–F3", "group": "F", "length_ang": 1.658, "bond_order": 0.55, "charge": -0.62, "hydrogen_bonds_accepted": 0, "angle_from_the_leaving_atom": 99}, {"atoms": "Si2–O4", "group": "O(Si)", "length_ang": 1.633, "bond_order": 0.7, "charge": -1.02, "hydrogen_bonds_accepted": 0, "angle_from_the_leaving_atom": 116}, {"atoms": "Si2–O11", "group": "OH₂", "length_ang": 2.313, "bond_order": 0.2, "charge": -0.73, "hydrogen_bonds_accepted": 1, "angle_from_the_leaving_atom": 80}], "other_imaginary_modes_counted_as_real_per_cm": ["5i"]}, {"point": "intermediate 1", "what": "an adduct", "molecules": "Si₃H₈O₄F⁻ + NH₄⁺ + 3 H₂O", "free_energy_at_25_C_kJ_per_mol": {"ωB97M-V": 6.5, "PBE0-D3(BJ)": 7.2, "r²SCAN-D4": 0.7, "LC-ωPBE-D3(BJ)": 5.2, "ωB97M-V in C-PCM": 9.4}, "energy_without_thermal_terms_by_ωB97M-V_kJ_per_mol": -75.1, "centre": "Si2", "centre's_charge": 1.9, "centre's_neighbours": [{"atoms": "Si2–O6", "group": "O(Si), which leaves", "length_ang": 1.775, "bond_order": 0.52, "charge": -1.02, "hydrogen_bonds_accepted": 1}, {"atoms": "Si2–O1", "group": "OH", "length_ang": 1.688, "bond_order": 0.67, "charge": -0.87, "hydrogen_bonds_accepted": 1, "angle_from_the_leaving_atom": 91}, {"atoms": "Si2–F3", "group": "F", "length_ang": 1.716, "bond_order": 0.48, "charge": -0.64, "hydrogen_bonds_accepted": 0, "angle_from_the_leaving_atom": 177}, {"atoms": "Si2–O4", "group": "O(Si)", "length_ang": 1.671, "bond_order": 0.65, "charge": -1.01, "hydrogen_bonds_accepted": 0, "angle_from_the_leaving_atom": 91}, {"atoms": "Si2–O12", "group": "OH", "length_ang": 1.688, "bond_order": 0.67, "charge": -0.87, "hydrogen_bonds_accepted": 1, "angle_from_the_leaving_atom": 91}]}, {"point": "saddle 2", "what": "Between the two ends of its descents, Si2–O6 breaks.", "unstable_mode_per_cm": "189i", "that_mode_mostly_changes": ["Si2–O6"], "free_energy_at_25_C_kJ_per_mol": {"ωB97M-V": 48.1, "PBE0-D3(BJ)": 46.8, "r²SCAN-D4": 38.2, "LC-ωPBE-D3(BJ)": 49.5, "ωB97M-V in C-PCM": 53.5}, "energy_without_thermal_terms_by_ωB97M-V_kJ_per_mol": -32.6, "centre": "Si2", "centre's_charge": 1.94, "centre's_neighbours": [{"atoms": "Si2–O6", "group": "O(Si), which leaves", "length_ang": 2.346, "bond_order": 0.21, "charge": -1.03, "hydrogen_bonds_accepted": 2}, {"atoms": "Si2–O1", "group": "OH", "length_ang": 1.642, "bond_order": 0.76, "charge": -0.9, "hydrogen_bonds_accepted": 0, "angle_from_the_leaving_atom": 80}, {"atoms": "Si2–F3", "group": "F", "length_ang": 1.648, "bond_order": 0.56, "charge": -0.62, "hydrogen_bonds_accepted": 0, "angle_from_the_leaving_atom": 175}, {"atoms": "Si2–O4", "group": "O(Si)", "length_ang": 1.632, "bond_order": 0.7, "charge": -1.01, "hydrogen_bonds_accepted": 0, "angle_from_the_leaving_atom": 84}, {"atoms": "Si2–O12", "group": "OH", "length_ang": 1.64, "bond_order": 0.74, "charge": -0.89, "hydrogen_bonds_accepted": 1, "angle_from_the_leaving_atom": 85}]}, {"point": "the products' complex", "molecules": "Si₂H₄O₃F⁻ + SiH₄O + NH₄⁺ + 3 H₂O", "free_energy_at_25_C_kJ_per_mol": {"ωB97M-V": 15.1, "PBE0-D3(BJ)": 4.5, "r²SCAN-D4": 1.9, "LC-ωPBE-D3(BJ)": 10.4, "ωB97M-V in C-PCM": 20.8}, "energy_without_thermal_terms_by_ωB97M-V_kJ_per_mol": -58.7, "centre": "Si2", "centre's_charge": 1.94, "centre's_neighbours": [{"atoms": "Si2–O6", "group": "OH(Si), which leaves", "length_ang": 3.643, "bond_order": 0, "charge": -0.95, "hydrogen_bonds_accepted": 0}, {"atoms": "Si2–O1", "group": "OH", "length_ang": 1.633, "bond_order": 0.76, "charge": -0.94, "hydrogen_bonds_accepted": 0}, {"atoms": "Si2–F3", "group": "F", "length_ang": 1.626, "bond_order": 0.6, "charge": -0.6, "hydrogen_bonds_accepted": 0}, {"atoms": "Si2–O4", "group": "O(Si)", "length_ang": 1.635, "bond_order": 0.69, "charge": -1.02, "hydrogen_bonds_accepted": 0}, {"atoms": "Si2–O10", "group": "O", "length_ang": 1.584, "bond_order": 0.93, "charge": -1.04, "hydrogen_bonds_accepted": 3}]}], "barrier": {"at_25_C_kJ_per_mol": {"ωB97M-V": 48.1, "PBE0-D3(BJ)": 50.2, "r²SCAN-D4": 45.0, "LC-ωPBE-D3(BJ)": 49.5, "ωB97M-V in C-PCM": 53.5}, "range_over_the_methods_kJ_per_mol": 8.5, "that_range_as_percent_of_ωB97M-V's_barrier": 18, "by_ωB97M-V_it_runs": "from the separate reactants to saddle 2", "its_parts_by_ωB97M-V_kJ_per_mol": {"energy_in_a_vacuum": -10.8, "the_continuum": -21.8, "zero_point_energy": 16.9, "thermal_enthalpy": -6.0, "minus_T_times_entropy": 69.8}, "the_same_rise_by_the_structures'_B3LYP-D4_kJ_per_mol": 50.5}, "rates": [{"celsius": 25, "barrier_by_ωB97M-V_kJ_per_mol": 48.1, "log10_of_the_rate_per_second_with_1_mol_per_L_of_etchant": {"ωB97M-V": 4.4, "PBE0-D3(BJ)": 4.0, "r²SCAN-D4": 4.9, "LC-ωPBE-D3(BJ)": 4.1, "ωB97M-V in C-PCM": 3.4}, "log10_of_the_dilute_rate_constant_from_the_separate_reactants_by_ωB97M-V_L_per_mol_s": 4.4}, {"celsius": 80, "barrier_by_ωB97M-V_kJ_per_mol": 60.3, "log10_of_the_rate_per_second_with_1_mol_per_L_of_etchant": {"ωB97M-V": 3.9, "PBE0-D3(BJ)": 4.1, "r²SCAN-D4": 5.4, "LC-ωPBE-D3(BJ)": 3.7, "ωB97M-V in C-PCM": 3.1}}], "net_reaction": {"about": "That bond's reaction with the neutral reagent, between separate molecules in the continuum with no explicit water, each at 1 mol/L but for water, which is pure. Against eight measured equilibria, ωB97M-V's net reactions are 28 kJ/mol (109%) too favourable for the four in which HF replaces a borate's OH, and 6 (47%) off on average for the rest.", "smiles": "O + O[Si](F)(O[SiH3])O[SiH3] >> O[SiH3] + O[Si](O)(F)O[SiH3]", "free_energy_at_25_C_kJ_per_mol": {"ωB97M-V": 4.1, "PBE0-D3(BJ)": 5.2, "r²SCAN-D4": 3.2, "LC-ωPBE-D3(BJ)": 7.0, "CCSD(T)": 6.6, "ωB97M-V in C-PCM": 4.3}, "energy_without_thermal_terms_by_ωB97M-V_kJ_per_mol": 18.5}, "other_saddles_or_held_points": {"about": "These are the structures' own B3LYP-D4 energies, with no thermal terms, above the reactants' complex. None is on the paths above.", "list": [{"between": ["the reactants' complex", "an adduct"], "is_a_saddle": true, "energy_kJ_per_mol": 50.6, "changing_bonds_ang": ["O–H 1.05", "Si–O 2.20", "N–H 1.56"]}, {"between": ["intermediate 1", "an adduct"], "is_a_saddle": true, "energy_kJ_per_mol": 60.2, "changing_bonds_ang": ["O–H 1.17", "O–H 1.24"]}, {"between": ["the products' complex", "an adduct"], "is_a_saddle": true, "energy_kJ_per_mol": 64.0, "changing_bonds_ang": ["O–H 1.05", "Si–O 2.17", "N–H 1.55"]}, {"between": ["intermediate 1", "a side reaction's product"], "is_a_saddle": true, "energy_kJ_per_mol": 73.3, "changing_bonds_ang": ["Si–O 1.90", "O–H 1.21", "O–H 1.21"]}]}, "starts_in_the_search": 10264, "series": ["Si(OSiH₃)–OSiH₃, with OH or F on the centre, in which what changes is the number of F groups on the centre", "Si(OSiH₃)(OH)F–OSiH₃ with each etchant"], "structures_ang": {"the separate cluster": ["O -0.036 1.935 1.683", "Si -0.696 0.693 0.876", "F -2.232 0.541 1.327", "O 0.033 -0.699 1.204", "Si 0.593 -2.206 0.819", "O -0.705 1.048 -0.687", "Si 0.006 1.162 -2.175", "H 0.151 1.854 2.631", "H -0.295 -3.216 1.436", "H 1.966 -2.336 1.355", "H 0.599 -2.362 -0.654", "H 0.377 2.574 -2.418", "H -0.974 0.709 -3.186", "H 1.213 0.304 -2.208"], "the reactants' complex": ["O -0.095 -0.154 0.761", "Si 0.159 0.807 1.986", "F -0.170 0.080 3.399", "O 1.710 1.294 2.136", "Si 3.203 1.186 1.445", "O -0.788 2.136 1.996", "Si -1.865 3.016 1.112", "O 0.248 0.969 -1.669", "N -2.395 -1.021 -0.316", "O 0.342 -3.260 -2.149", "O 1.514 -2.130 0.040", "O -1.194 -1.075 -2.895", "H -0.640 -1.873 -2.720", "H 3.085 1.172 -0.033", "H 3.988 2.366 1.875", "H 3.880 -0.053 1.898", "H -2.764 3.721 2.055", "H -1.140 4.006 0.281", "H -2.658 2.122 0.235", "H 1.201 1.020 -1.835", "H 0.167 0.572 -0.760", "H -2.701 -1.932 0.037", "H -2.128 -1.100 -1.324", "H -3.159 -0.346 -0.210", "H 0.799 -2.887 -1.350", "H 1.056 -3.501 -2.758", "H 1.592 -2.734 0.793", "H 0.913 -1.393 0.354", "H -1.532 -0.682 0.211", "H -0.630 -0.324 -2.596"], "saddle 1": ["O 1.987 0.287 1.108", "Si 1.180 -0.815 0.235", "F 2.322 -2.012 0.339", "O -0.067 -1.620 0.916", "Si -0.497 -3.130 1.411", "O 1.134 -0.652 -1.384", "Si 0.803 -1.406 -2.804", "O -1.059 1.882 2.540", "N -2.432 -0.368 -1.335", "O 0.526 3.155 -0.949", "O -0.440 0.825 0.047", "O 1.348 2.902 1.643", "H 1.676 1.209 1.266", "H 0.281 -3.524 2.611", "H -1.939 -3.094 1.746", "H -0.262 -4.116 0.328", "H 0.203 -0.419 -3.732", "H 2.055 -1.938 -3.394", "H -0.148 -2.522 -2.579", "H -0.193 2.334 2.427", "H -0.924 1.261 3.273", "H -2.377 -1.385 -1.244", "H -2.417 -0.161 -2.337", "H -3.358 -0.095 -0.997", "H 1.232 2.967 -1.586", "H 0.145 2.269 -0.716", "H -1.207 0.395 -0.463", "H -0.799 1.099 0.922", "H 1.164 3.213 0.723", "H 2.063 3.457 1.988"], "intermediate 1": ["O -1.149 0.542 -0.859", "Si 0.496 0.667 -0.498", "F 0.140 2.137 0.311", "O 1.497 1.447 -1.584", "Si 1.968 3.000 -1.834", "O 0.806 -0.900 -1.272", "Si 1.747 -1.278 -2.559", "O -3.263 0.780 0.813", "N -1.977 -1.399 2.135", "O 0.048 0.151 3.420", "O -0.646 -2.808 0.040", "O 1.156 0.105 0.951", "H -1.354 -0.249 -1.377", "H 2.884 2.994 -3.001", "H 0.812 3.879 -2.142", "H 2.695 3.548 -0.662", "H 3.180 -0.958 -2.331", "H 1.634 -2.746 -2.766", "H 1.305 -0.604 -3.807", "H -2.489 0.816 0.195", "H -3.205 1.591 1.339", "H -1.489 -1.942 1.387", "H -2.575 -0.664 1.699", "H -2.549 -2.028 2.706", "H -1.271 -0.915 2.731", "H -0.276 1.036 3.644", "H -0.035 -3.483 0.371", "H -0.079 -2.171 -0.462", "H 1.503 -0.796 0.873", "H 0.487 0.250 2.537"], "saddle 2": ["O -2.429 0.409 -0.338", "Si -1.070 1.320 -0.477", "F -1.804 2.744 -0.094", "O -0.552 1.672 -1.984", "Si 0.583 2.480 -2.859", "O -0.170 -0.799 -0.930", "Si -0.045 -1.298 -2.470", "O 1.978 -0.561 0.533", "N 0.612 -1.447 2.895", "O -0.674 1.061 3.371", "O -0.955 -2.594 0.890", "O 0.053 1.376 0.718", "H -2.268 -0.533 -0.499", "H 0.388 2.140 -4.286", "H 0.420 3.943 -2.668", "H 1.944 2.084 -2.425", "H 1.034 -0.595 -3.224", "H 0.280 -2.755 -2.527", "H -1.309 -1.107 -3.240", "H 2.758 -0.320 0.012", "H 1.256 -0.793 -0.127", "H -0.061 -1.958 2.274", "H 0.910 -2.036 3.679", "H 1.419 -1.187 2.305", "H 0.162 -0.572 3.242", "H -0.220 1.706 3.935", "H -0.686 -1.938 0.182", "H -1.916 -2.505 0.967", "H 0.811 0.744 0.698", "H -0.445 1.319 2.449"], "the products' complex": ["O -0.875 -1.148 -1.970", "Si -0.637 -1.539 -0.403", "F -0.645 -3.164 -0.329", "O -1.989 -1.132 0.423", "Si -3.113 0.051 0.633", "O 0.965 -1.003 2.824", "Si -0.413 -0.687 3.667", "O 2.911 -0.719 -1.187", "N 0.810 1.762 0.420", "O 0.690 -0.962 0.241", "O 0.530 2.512 -2.291", "O 1.258 0.009 -3.181", "H -0.115 -0.766 -2.478", "H -4.114 -0.006 -0.461", "H -2.461 1.383 0.628", "H -3.784 -0.175 1.933", "H -0.022 -0.482 5.083", "H -1.090 0.538 3.164", "H -1.384 -1.811 3.593", "H 3.349 -1.579 -1.269", "H 2.111 -0.881 -0.606", "H 0.685 2.127 -0.553", "H 1.709 2.078 0.797", "H 0.055 2.110 1.020", "H 0.780 0.703 0.390", "H 0.887 -1.025 1.816", "H 0.774 1.651 -2.708", "H -0.394 2.660 -2.544", "H 1.987 -0.283 -2.570", "H 1.537 -0.222 -4.080"]}, "run_times": ["search by a learned potential (OrbMol-v2) plus a model of solvation (30 atoms): 860 s on 32 vCPUs (AMD EPYC).", "convergence of saddles, with the descents to their ends, by B3LYP-D4 in C-PCM water, in PySCF, 7 runs (30 atoms): 443 to 2,509 s each on 16 vCPUs (AMD EPYC, Intel Xeon).", "relaxation of the lowest candidates by B3LYP-D4 in C-PCM water, in PySCF, 3 runs (30 atoms): 447 to 487 s each on 16 vCPUs (AMD EPYC, Intel Xeon).", "vibrations by B3LYP-D4 in C-PCM water, in PySCF, 5 runs (30 atoms): 668 to 1,035 s each on 32 vCPUs (AMD EPYC).", "def2-TZVPD single points in PySCF, in four functionals in SMD water, and in ωB97M-V also in C-PCM and a vacuum, 7 runs (30 atoms): 590 to 713 s each on 8 vCPUs (AMD EPYC, Intel Xeon).", "search by a learned potential (OrbMol-v2) plus a model of solvation, 3 runs (11 to 16 atoms): 97 to 433 s each on 16 vCPUs (AMD EPYC).", "relaxation of the lowest candidates by B3LYP-D4 in C-PCM water, in PySCF, 5 runs (3 to 16 atoms): 17 to 327 s each on 4 vCPUs (AMD EPYC).", "vibrations by B3LYP-D4 in C-PCM water, in PySCF (14 atoms): 130 s on 16 vCPUs (AMD EPYC).", "vibrations by B3LYP-D4 in C-PCM water, in PySCF, 4 runs (3 to 16 atoms): 7 to 267 s each on 4 vCPUs (AMD EPYC).", "search by a learned potential (OrbMol-v2) plus a model of solvation, 2 runs (3 to 6 atoms): 10 to 18 s each on 4 vCPUs (AMD EPYC).", "def2-TZVPD single points in PySCF, in four functionals in SMD water, and in ωB97M-V also in C-PCM and a vacuum, 5 runs (3 to 16 atoms): 18 to 255 s each on 4 vCPUs (AMD EPYC)."]}